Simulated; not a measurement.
{"series": "A molecule breaks one of a surface atom's bonds (the etchant: HF; the proton's relay: none; the surface: Si₀.₅Ge₀.₅(100)-(2×1), with one H on each dimer atom; the site: 4; the bond: to *Ge (a back bond); the atom's bonds to the solid: 3)", "what_changes": "the atom's end groups", "about": "These values are gathered from the members' own records, and the series may have further members that aren't given here. A pair of members is compared in the methods that have both. The methods disagree on it if two put it in opposite orders, each by more than any stated margin, and it's otherwise too close to tell if one is within that margin. Signs are counted likewise. A percentage is null where the mean size is within the margin. Agreement between methods doesn't show that they're right.", "quantities": [{"quantity": "the barrier from the lowest earlier minimum on the surface to the saddle, in eV", "methods_and_checks": ["Plane-wave PAW DFT on slabs in VASP 6.6.1, with no zero-point terms. A learned potential proposed the structures, r²SCAN+rVV10 converged them, and any other method is a single point on those. Where 17 saddles from the same search were set against experiments, mostly for small molecules on silicon and metals, r²SCAN+rVV10's energy from the gas was off by 0.38 eV on average (70% of their mean size), and too low in 16. Against seven measured activation energies of eliminations from silanes, halodisilanes and germanes in the gas, r²SCAN+rVV10 with zero-point terms was off by 0.18 eV on average (8%), and missed our mark on the changes between like reactions (0.28 eV off, or about 100% of their mean size). On those molecules ωB97M-V (7%) and CCSD(T) (5%) met our marks. The highest step of one atom's removal didn't predict the measured activation energies of eight whole etches of Si and SiO₂, and missed our mark. Three of those, all by halogens or their atoms, had a stage for which no path to a stable product was found, and the other five were off by 0.8 eV on average (about 80%). These checks, and any counts of repeated searches, are from calculations in our DFT code, another code. The quickest 26 of 28 steps that were searched afresh in both codes had the same sort of outcome, though in one a search found only a part of the path. Their r²SCAN+rVV10 barriers and other energies differed by a mean 0.018 eV (under 2%), and by at most 0.05 eV but for two reaction energies (0.13 and 0.28 eV), whose searches probably found different products. The other 2 weren't compared. RPBE has no dispersion term, so can put a state that dispersion binds, as it does a large adsorbed molecule, far too high. The methods' agreement is therefore also counted without it. A value “on a cluster” is a hybrid's on the slab, corrected to the named method on a cluster that is cut from it, and so isn't independent of that hybrid's."], "members": [{"member": "F", "note": "Its own record lists a doubt.", "r²SCAN+rVV10": 1.47, "HSE06-D3(BJ)": 1.63, "rev-vdW-DF2": 1.41, "RPBE": 1.5, "ωB97M-V on a cluster": 1.66}, {"member": "H", "note": "Its own record lists a doubt.", "r²SCAN+rVV10": 1.58, "HSE06-D3(BJ)": 1.7, "rev-vdW-DF2": 1.48, "RPBE": 1.57, "ωB97M-V on a cluster": 1.75}], "agreement": {"margin": 0.03, "all methods but RPBE and ωB97M-V on a cluster": {"on_each_member's_sign": {"agree": 2, "disagree": 0}, "on_each_pair's_order": {"agree": 1, "disagree": 0}}, "all methods": {"on_each_member's_sign": {"agree": 2, "disagree": 0}, "on_each_pair's_order": {"agree": 1, "disagree": 0}}, "HSE06-D3(BJ) against r²SCAN+rVV10": {"on_each_member's_sign": {"agree": 2, "disagree": 0}, "on_each_pair's_order": {"agree": 1, "disagree": 0}, "mean_difference": 0.14, "mean_absolute_difference_as_percent_of_the_mean_size": 9.2, "mean_absolute_difference_in_changes_between_members_as_percent_of_their_mean_size": 36.4}, "rev-vdW-DF2 against r²SCAN+rVV10": {"on_each_member's_sign": {"agree": 2, "disagree": 0}, "on_each_pair's_order": {"agree": 1, "disagree": 0}, "mean_difference": -0.08, "mean_absolute_difference_as_percent_of_the_mean_size": 5.2, "mean_absolute_difference_in_changes_between_members_as_percent_of_their_mean_size": 36.4}, "RPBE against r²SCAN+rVV10": {"on_each_member's_sign": {"agree": 2, "disagree": 0}, "on_each_pair's_order": {"agree": 1, "disagree": 0}, "mean_difference": 0.01, "mean_absolute_difference_as_percent_of_the_mean_size": 1.3, "mean_absolute_difference_in_changes_between_members_as_percent_of_their_mean_size": 36.4}, "ωB97M-V on a cluster against r²SCAN+rVV10": {"on_each_member's_sign": {"agree": 2, "disagree": 0}, "on_each_pair's_order": {"agree": 1, "disagree": 0}, "mean_difference": 0.18, "mean_absolute_difference_as_percent_of_the_mean_size": 11.8, "mean_absolute_difference_in_changes_between_members_as_percent_of_their_mean_size": 18.2}}}, {"quantity": "the largest rise on the whole way from the reactants to the products, any desorption included, in eV", "methods_and_checks": ["Plane-wave PAW DFT on slabs in VASP 6.6.1, with no zero-point terms. A learned potential proposed the structures, r²SCAN+rVV10 converged them, and any other method is a single point on those. Where 17 saddles from the same search were set against experiments, mostly for small molecules on silicon and metals, r²SCAN+rVV10's energy from the gas was off by 0.38 eV on average (70% of their mean size), and too low in 16. Against seven measured activation energies of eliminations from silanes, halodisilanes and germanes in the gas, r²SCAN+rVV10 with zero-point terms was off by 0.18 eV on average (8%), and missed our mark on the changes between like reactions (0.28 eV off, or about 100% of their mean size). On those molecules ωB97M-V (7%) and CCSD(T) (5%) met our marks. The highest step of one atom's removal didn't predict the measured activation energies of eight whole etches of Si and SiO₂, and missed our mark. Three of those, all by halogens or their atoms, had a stage for which no path to a stable product was found, and the other five were off by 0.8 eV on average (about 80%). These checks, and any counts of repeated searches, are from calculations in our DFT code, another code. The quickest 26 of 28 steps that were searched afresh in both codes had the same sort of outcome, though in one a search found only a part of the path. Their r²SCAN+rVV10 barriers and other energies differed by a mean 0.018 eV (under 2%), and by at most 0.05 eV but for two reaction energies (0.13 and 0.28 eV), whose searches probably found different products. The other 2 weren't compared. RPBE has no dispersion term, so can put a state that dispersion binds, as it does a large adsorbed molecule, far too high. The methods' agreement is therefore also counted without it. A value “on a cluster” is a hybrid's on the slab, corrected to the named method on a cluster that is cut from it, and so isn't independent of that hybrid's."], "members": [{"member": "F", "note": "Its own record lists a doubt.", "r²SCAN+rVV10": 1.47, "HSE06-D3(BJ)": 1.63, "rev-vdW-DF2": 1.41, "RPBE": 1.5, "ωB97M-V on a cluster": 1.66}, {"member": "H", "note": "Its own record lists a doubt.", "r²SCAN+rVV10": 1.58, "HSE06-D3(BJ)": 1.7, "rev-vdW-DF2": 1.48, "RPBE": 1.6, "ωB97M-V on a cluster": 1.75}], "agreement": {"margin": 0.03, "all methods but RPBE and ωB97M-V on a cluster": {"on_each_member's_sign": {"agree": 2, "disagree": 0}, "on_each_pair's_order": {"agree": 1, "disagree": 0}}, "all methods": {"on_each_member's_sign": {"agree": 2, "disagree": 0}, "on_each_pair's_order": {"agree": 1, "disagree": 0}}, "HSE06-D3(BJ) against r²SCAN+rVV10": {"on_each_member's_sign": {"agree": 2, "disagree": 0}, "on_each_pair's_order": {"agree": 1, "disagree": 0}, "mean_difference": 0.14, "mean_absolute_difference_as_percent_of_the_mean_size": 9.2, "mean_absolute_difference_in_changes_between_members_as_percent_of_their_mean_size": 36.4}, "rev-vdW-DF2 against r²SCAN+rVV10": {"on_each_member's_sign": {"agree": 2, "disagree": 0}, "on_each_pair's_order": {"agree": 1, "disagree": 0}, "mean_difference": -0.08, "mean_absolute_difference_as_percent_of_the_mean_size": 5.2, "mean_absolute_difference_in_changes_between_members_as_percent_of_their_mean_size": 36.4}, "RPBE against r²SCAN+rVV10": {"on_each_member's_sign": {"agree": 2, "disagree": 0}, "on_each_pair's_order": {"agree": 1, "disagree": 0}, "mean_difference": 0.025, "mean_absolute_difference_as_percent_of_the_mean_size": 1.6, "mean_absolute_difference_in_changes_between_members_as_percent_of_their_mean_size": 9.1}, "ωB97M-V on a cluster against r²SCAN+rVV10": {"on_each_member's_sign": {"agree": 2, "disagree": 0}, "on_each_pair's_order": {"agree": 1, "disagree": 0}, "mean_difference": 0.18, "mean_absolute_difference_as_percent_of_the_mean_size": 11.8, "mean_absolute_difference_in_changes_between_members_as_percent_of_their_mean_size": 18.2}}}, {"quantity": "the saddle's energy from the gas, in eV", "methods_and_checks": ["Plane-wave PAW DFT on slabs in VASP 6.6.1, with no zero-point terms. A learned potential proposed the structures, r²SCAN+rVV10 converged them, and any other method is a single point on those. Where 17 saddles from the same search were set against experiments, mostly for small molecules on silicon and metals, r²SCAN+rVV10's energy from the gas was off by 0.38 eV on average (70% of their mean size), and too low in 16. Against seven measured activation energies of eliminations from silanes, halodisilanes and germanes in the gas, r²SCAN+rVV10 with zero-point terms was off by 0.18 eV on average (8%), and missed our mark on the changes between like reactions (0.28 eV off, or about 100% of their mean size). On those molecules ωB97M-V (7%) and CCSD(T) (5%) met our marks. The highest step of one atom's removal didn't predict the measured activation energies of eight whole etches of Si and SiO₂, and missed our mark. Three of those, all by halogens or their atoms, had a stage for which no path to a stable product was found, and the other five were off by 0.8 eV on average (about 80%). These checks, and any counts of repeated searches, are from calculations in our DFT code, another code. The quickest 26 of 28 steps that were searched afresh in both codes had the same sort of outcome, though in one a search found only a part of the path. Their r²SCAN+rVV10 barriers and other energies differed by a mean 0.018 eV (under 2%), and by at most 0.05 eV but for two reaction energies (0.13 and 0.28 eV), whose searches probably found different products. The other 2 weren't compared. RPBE has no dispersion term, so can put a state that dispersion binds, as it does a large adsorbed molecule, far too high. The methods' agreement is therefore also counted without it. A value “on a cluster” is a hybrid's on the slab, corrected to the named method on a cluster that is cut from it, and so isn't independent of that hybrid's."], "members": [{"member": "F", "note": "Its own record lists a doubt.", "r²SCAN+rVV10": 1.09, "HSE06-D3(BJ)": 1.3, "rev-vdW-DF2": 1.06, "RPBE": 1.44, "ωB97M-V on a cluster": 1.32}, {"member": "H", "note": "Its own record lists a doubt.", "r²SCAN+rVV10": 1.34, "HSE06-D3(BJ)": 1.51, "rev-vdW-DF2": 1.27, "RPBE": 1.6, "ωB97M-V on a cluster": 1.56}], "agreement": {"margin": 0.03, "all methods but RPBE and ωB97M-V on a cluster": {"on_each_member's_sign": {"agree": 2, "disagree": 0}, "on_each_pair's_order": {"agree": 1, "disagree": 0}}, "all methods": {"on_each_member's_sign": {"agree": 2, "disagree": 0}, "on_each_pair's_order": {"agree": 1, "disagree": 0}}, "HSE06-D3(BJ) against r²SCAN+rVV10": {"on_each_member's_sign": {"agree": 2, "disagree": 0}, "on_each_pair's_order": {"agree": 1, "disagree": 0}, "mean_difference": 0.19, "mean_absolute_difference_as_percent_of_the_mean_size": 15.6, "mean_absolute_difference_in_changes_between_members_as_percent_of_their_mean_size": 16.0}, "rev-vdW-DF2 against r²SCAN+rVV10": {"on_each_member's_sign": {"agree": 2, "disagree": 0}, "on_each_pair's_order": {"agree": 1, "disagree": 0}, "mean_difference": -0.05, "mean_absolute_difference_as_percent_of_the_mean_size": 4.1, "mean_absolute_difference_in_changes_between_members_as_percent_of_their_mean_size": 16.0}, "RPBE against r²SCAN+rVV10": {"on_each_member's_sign": {"agree": 2, "disagree": 0}, "on_each_pair's_order": {"agree": 1, "disagree": 0}, "mean_difference": 0.305, "mean_absolute_difference_as_percent_of_the_mean_size": 25.1, "mean_absolute_difference_in_changes_between_members_as_percent_of_their_mean_size": 36.0}, "ωB97M-V on a cluster against r²SCAN+rVV10": {"on_each_member's_sign": {"agree": 2, "disagree": 0}, "on_each_pair's_order": {"agree": 1, "disagree": 0}, "mean_difference": 0.225, "mean_absolute_difference_as_percent_of_the_mean_size": 18.5, "mean_absolute_difference_in_changes_between_members_as_percent_of_their_mean_size": 4.0}}}, {"quantity": "the adsorption energy, in eV", "methods_and_checks": ["Plane-wave PAW DFT on slabs in VASP 6.6.1, with no zero-point terms. A learned potential proposed the structures, r²SCAN+rVV10 converged them, and any other method is a single point on those. Where 17 saddles from the same search were set against experiments, mostly for small molecules on silicon and metals, r²SCAN+rVV10's energy from the gas was off by 0.38 eV on average (70% of their mean size), and too low in 16. Against seven measured activation energies of eliminations from silanes, halodisilanes and germanes in the gas, r²SCAN+rVV10 with zero-point terms was off by 0.18 eV on average (8%), and missed our mark on the changes between like reactions (0.28 eV off, or about 100% of their mean size). On those molecules ωB97M-V (7%) and CCSD(T) (5%) met our marks. The highest step of one atom's removal didn't predict the measured activation energies of eight whole etches of Si and SiO₂, and missed our mark. Three of those, all by halogens or their atoms, had a stage for which no path to a stable product was found, and the other five were off by 0.8 eV on average (about 80%). These checks, and any counts of repeated searches, are from calculations in our DFT code, another code. The quickest 26 of 28 steps that were searched afresh in both codes had the same sort of outcome, though in one a search found only a part of the path. Their r²SCAN+rVV10 barriers and other energies differed by a mean 0.018 eV (under 2%), and by at most 0.05 eV but for two reaction energies (0.13 and 0.28 eV), whose searches probably found different products. The other 2 weren't compared. RPBE has no dispersion term, so can put a state that dispersion binds, as it does a large adsorbed molecule, far too high. The methods' agreement is therefore also counted without it. A value “on a cluster” is a hybrid's on the slab, corrected to the named method on a cluster that is cut from it, and so isn't independent of that hybrid's."], "members": [{"member": "F", "note": "Its own record lists a doubt.", "r²SCAN+rVV10": -0.38, "HSE06-D3(BJ)": -0.32, "rev-vdW-DF2": -0.34, "RPBE": -0.06, "ωB97M-V on a cluster": -0.34}, {"member": "H", "note": "Its own record lists a doubt.", "r²SCAN+rVV10": -0.24, "HSE06-D3(BJ)": -0.19, "rev-vdW-DF2": -0.21, "RPBE": 0.03, "ωB97M-V on a cluster": -0.19}], "agreement": {"margin": 0.03, "all methods but RPBE and ωB97M-V on a cluster": {"on_each_member's_sign": {"agree": 2, "disagree": 0}, "on_each_pair's_order": {"agree": 1, "disagree": 0}}, "all methods": {"on_each_member's_sign": {"agree": 1, "disagree": 0, "too_close_to_tell": 1}, "on_each_pair's_order": {"agree": 1, "disagree": 0}}, "HSE06-D3(BJ) against r²SCAN+rVV10": {"on_each_member's_sign": {"agree": 2, "disagree": 0}, "on_each_pair's_order": {"agree": 1, "disagree": 0}, "mean_difference": 0.055, "mean_absolute_difference_as_percent_of_the_mean_size": 17.7, "mean_absolute_difference_in_changes_between_members_as_percent_of_their_mean_size": 7.1}, "rev-vdW-DF2 against r²SCAN+rVV10": {"on_each_member's_sign": {"agree": 2, "disagree": 0}, "on_each_pair's_order": {"agree": 1, "disagree": 0}, "mean_difference": 0.035, "mean_absolute_difference_as_percent_of_the_mean_size": 11.3, "mean_absolute_difference_in_changes_between_members_as_percent_of_their_mean_size": 7.1}, "RPBE against r²SCAN+rVV10": {"on_each_member's_sign": {"agree": 1, "disagree": 0, "too_close_to_tell": 1}, "on_each_pair's_order": {"agree": 1, "disagree": 0}, "mean_difference": 0.295, "mean_absolute_difference_as_percent_of_the_mean_size": 95.2, "mean_absolute_difference_in_changes_between_members_as_percent_of_their_mean_size": 35.7}, "ωB97M-V on a cluster against r²SCAN+rVV10": {"on_each_member's_sign": {"agree": 2, "disagree": 0}, "on_each_pair's_order": {"agree": 1, "disagree": 0}, "mean_difference": 0.045, "mean_absolute_difference_as_percent_of_the_mean_size": 14.5, "mean_absolute_difference_in_changes_between_members_as_percent_of_their_mean_size": 7.1}}}, {"quantity": "the reaction energy, in eV", "methods_and_checks": ["Plane-wave PAW DFT on slabs in VASP 6.6.1, with no zero-point terms. A learned potential proposed the structures, r²SCAN+rVV10 converged them, and any other method is a single point on those. Where 17 saddles from the same search were set against experiments, mostly for small molecules on silicon and metals, r²SCAN+rVV10's energy from the gas was off by 0.38 eV on average (70% of their mean size), and too low in 16. Against seven measured activation energies of eliminations from silanes, halodisilanes and germanes in the gas, r²SCAN+rVV10 with zero-point terms was off by 0.18 eV on average (8%), and missed our mark on the changes between like reactions (0.28 eV off, or about 100% of their mean size). On those molecules ωB97M-V (7%) and CCSD(T) (5%) met our marks. The highest step of one atom's removal didn't predict the measured activation energies of eight whole etches of Si and SiO₂, and missed our mark. Three of those, all by halogens or their atoms, had a stage for which no path to a stable product was found, and the other five were off by 0.8 eV on average (about 80%). These checks, and any counts of repeated searches, are from calculations in our DFT code, another code. The quickest 26 of 28 steps that were searched afresh in both codes had the same sort of outcome, though in one a search found only a part of the path. Their r²SCAN+rVV10 barriers and other energies differed by a mean 0.018 eV (under 2%), and by at most 0.05 eV but for two reaction energies (0.13 and 0.28 eV), whose searches probably found different products. The other 2 weren't compared. RPBE has no dispersion term, so can put a state that dispersion binds, as it does a large adsorbed molecule, far too high. The methods' agreement is therefore also counted without it. A value “on a cluster” is a hybrid's on the slab, corrected to the named method on a cluster that is cut from it, and so isn't independent of that hybrid's."], "members": [{"member": "F", "note": "Its own record lists a doubt.", "r²SCAN+rVV10": -0.84, "HSE06-D3(BJ)": -0.62, "rev-vdW-DF2": -0.71, "RPBE": -0.36, "ωB97M-V on a cluster": -0.8}, {"member": "H", "note": "Its own record lists a doubt. It's to the lowest product found. The path's own is -0.48 eV in r²SCAN+rVV10. ", "r²SCAN+rVV10": -0.62, "HSE06-D3(BJ)": -0.43, "rev-vdW-DF2": -0.53, "RPBE": -0.2}], "agreement": {"margin": 0.03, "all methods but RPBE and ωB97M-V on a cluster": {"on_each_member's_sign": {"agree": 2, "disagree": 0}, "on_each_pair's_order": {"agree": 1, "disagree": 0}}, "all methods": {"on_each_member's_sign": {"agree": 2, "disagree": 0}, "on_each_pair's_order": {"agree": 1, "disagree": 0}}, "HSE06-D3(BJ) against r²SCAN+rVV10": {"on_each_member's_sign": {"agree": 2, "disagree": 0}, "on_each_pair's_order": {"agree": 1, "disagree": 0}, "mean_difference": 0.205, "mean_absolute_difference_as_percent_of_the_mean_size": 28.1, "mean_absolute_difference_in_changes_between_members_as_percent_of_their_mean_size": 13.6}, "rev-vdW-DF2 against r²SCAN+rVV10": {"on_each_member's_sign": {"agree": 2, "disagree": 0}, "on_each_pair's_order": {"agree": 1, "disagree": 0}, "mean_difference": 0.11, "mean_absolute_difference_as_percent_of_the_mean_size": 15.1, "mean_absolute_difference_in_changes_between_members_as_percent_of_their_mean_size": 18.2}, "RPBE against r²SCAN+rVV10": {"on_each_member's_sign": {"agree": 2, "disagree": 0}, "on_each_pair's_order": {"agree": 1, "disagree": 0}, "mean_difference": 0.45, "mean_absolute_difference_as_percent_of_the_mean_size": 61.6, "mean_absolute_difference_in_changes_between_members_as_percent_of_their_mean_size": 27.3}}}]}